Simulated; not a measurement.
{"material": "Ti(0001) on ZrC(001) (rock salt structure)", "family": "metal films on ceramics with which they would react", "design": {"metal": "Ti(0001)", "substrate": "ZrC(001)"}, "interface": "Ti(0001) on ZrC(001) (rock salt structure)", "metal_structure": "hcp", "model": "A clean film on a clean face, at 0 K. It is strained to a common cell with at least six of its atoms to a layer, and never to a smaller one or a multiple of that, even where the two lattices match, so it usually meets the face at many different sites. The work of adhesion is the work to part them, or twice the metal's surface energy if that is less. The contact angle follows from it by the Young–Dupré equation.", "method": "r²SCAN+rVV10 with PAW at 450 eV, in the DFT code. The learned potential PET-MAD searched for the face's reconstruction and the film's placing, and DFT relaxed the lowest that it found, with the ceramic's lower half held and the film's outer layers rigid. There is no dipole correction. Each material's crystal and surface energy, and an insulator's band edges, were calculated once beforehand, and aren't among this design's timed runs.", "check_against_measurements": {"summary": "This method failed its check. On 45 pairs that would react, changes in the work of adhesion were 1.3 J/m² from those of liquid drops, mostly read at second hand, where 0.45 was allowed and predicting none gives 0.94. Under half of the large changes had the right sign. The drops' works were divided by 0.78, for temperature. A real drop lies on the products of its reaction, while this film lies on the unreacted crystal. The angle was not scored, and the height and any barrier are unchecked.", "properties": {}}, "work_of_adhesion_J_per_m2": 3.47, "work_to_part_J_per_m2": 3.47, "work_to_part_before_sides_relax_J_per_m2": 5.12, "work_to_part_by_PET_MAD_J_per_m2": 3.29, "given_back_as_sides_relax_J_per_m2": {"film": 0.27, "ceramic": 1.39}, "contact_angle_degrees": 64, "metal_surface_energy_J_per_m2": 2.4, "ceramic_surface_energy_mean_of_both_faces_J_per_m2": 2.0, "first_layer_above_highest_ceramic_atom_angstrom": 1.63, "first_layer_to_nearest_ceramic_atom": {"Ti–Zr": {"least_angstrom": 2.68, "mean_angstrom": 2.87, "film_atoms": 15, "film_atoms_near_the_least": 13, "near_means_within_angstrom": 0.35}, "Ti–C": {"least_angstrom": 2.14, "mean_angstrom": 2.26, "film_atoms": 15, "film_atoms_near_the_least": 15, "near_means_within_angstrom": 0.35}}, "in_the_top_angstrom_of_a_cell_of_the_bare_face": "1 C and 1 Zr", "area_angstrom2": 110.6, "film_principal_strains": [0.0158, -0.0225], "angle_as_laid_between_film_shortest_in_plane_bond_and_face_shortest_repeat_degrees": 4.4, "k_mesh": [3, 3, 1], "structure_relaxed_by_PET_MAD": {"cell_angstrom": [[3.326, 9.977, 0.0], [-9.977, 3.326, 0.0], [0.0, 0.0, 27.414]], "elements": ["Zr", "Zr", "Zr", "Zr", "Zr", "Zr", "Zr", "Zr", "Zr", "Zr", "C", "C", "C", "C", "C", "C", "C", "C", "C", "C", "Zr", "Zr", "Zr", "Zr", "Zr", "Zr", "Zr", "Zr", "Zr", "Zr", "C", "C", "C", "C", "C", "C", "C", "C", "C", "C", "Zr", "Zr", "Zr", "Zr", "Zr", "Zr", "Zr", "Zr", "Zr", "Zr", "C", "C", "C", "C", "C", "C", "C", "C", "C", "C", "Zr", "Zr", "Zr", "Zr", "Zr", "Zr", "Zr", "Zr", "Zr", "Zr", "C", "C", "C", "C", "C", "C", "C", "C", "C", "C", "Ti", "Ti", "Ti", "Ti", "Ti", "Ti", "Ti", "Ti", "Ti", "Ti", "Ti", "Ti", "Ti", "Ti", "Ti", "Ti", "Ti", "Ti", "Ti", "Ti", "Ti", "Ti", "Ti", "Ti", "Ti", "Ti", "Ti", "Ti", "Ti", "Ti", "Ti", "Ti", "Ti", "Ti", "Ti", "Ti", "Ti", "Ti", "Ti", "Ti", "Ti", "Ti", "Ti", "Ti", "Ti", "Ti", "Ti", "Ti", "Ti", "Ti", "Ti", "Ti", "Ti", "Ti", "Ti", "Ti", "Ti", "Ti", "Ti", "Ti"], "positions_angstrom": [[-4.988, 4.988, 5.564], [-4.988, 8.314, 5.564], [-4.988, 11.639, 5.564], [-1.663, 4.988, 5.564], [-1.663, 8.314, 5.564], [-4.988, 1.663, 5.564], [-8.314, 4.988, 5.564], [1.663, 4.988, 5.564], [1.663, 8.314, 5.564], [-1.663, 1.663, 5.564], [-6.651, 3.324, 5.5], [-6.651, 6.65, 5.5], [-6.651, 9.976, 5.5], [-3.325, 3.324, 5.5], [-3.325, 6.65, 5.5], [-3.325, 9.976, 5.5], [-6.651, 13.301, 5.5], [0.0, 3.324, 5.5], [0.0, 6.65, 5.5], [0.0, 9.976, 5.5], [-6.651, 3.326, 7.834], [-6.651, 6.651, 7.834], [-6.651, 9.977, 7.834], [-3.326, 3.326, 7.834], [-3.326, 6.651, 7.834], [-3.326, 9.977, 7.834], [0.0, 0.0, 7.834], [-0.0, 3.326, 7.834], [-0.0, 6.651, 7.834], [0.0, 9.977, 7.834], [-4.988, 4.988, 7.834], [-4.988, 8.314, 7.834], [-4.988, 11.639, 7.834], [-1.663, 4.988, 7.834], [-1.663, 8.314, 7.834], [-4.988, 1.663, 7.834], [-8.314, 4.988, 7.834], [1.663, 4.988, 7.834], [1.663, 8.314, 7.834], [-1.663, 1.663, 7.834], [-4.984, 4.989, 10.136], [-4.987, 8.328, 10.105], [-4.99, 11.628, 10.09], [-1.645, 4.999, 10.158], [-1.659, 8.318, 10.121], [-4.996, 1.642, 10.093], [-8.31, 4.996, 10.135], [1.677, 5.011, 10.101], [1.661, 8.31, 10.109], [-1.674, 1.654, 10.157], [-6.649, 3.297, 10.185], [-6.648, 6.68, 10.205], [-6.647, 9.985, 10.255], [-3.334, 3.308, 10.172], [-3.319, 6.67, 10.206], [-3.329, 9.97, 10.252], [-0.004, -0.023, 10.192], [0.014, 3.339, 10.172], [0.022, 6.661, 10.272], [-0.021, 9.964, 10.279], [-6.643, 3.375, 12.382], [-6.648, 6.594, 12.417], [-6.611, 10.014, 12.534], [-3.302, 3.329, 12.384], [-3.316, 6.551, 12.419], [-3.35, 9.951, 12.523], [-6.654, 13.39, 12.404], [-0.005, 3.311, 12.386], [-0.002, 6.594, 12.528], [0.011, 10.029, 12.536], [-5.008, 4.975, 12.535], [-5.028, 8.381, 13.223], [-4.928, 11.58, 13.277], [-1.672, 4.97, 12.576], [-1.793, 8.277, 13.259], [-5.036, 1.553, 13.264], [-8.28, 4.98, 12.532], [1.733, 5.103, 13.234], [1.826, 8.347, 13.308], [-1.63, 1.672, 12.575], [0.964, 9.338, 15.055], [-0.54, 12.259, 14.974], [-3.371, 12.227, 14.852], [-6.302, 12.303, 14.877], [1.26, 14.664, 14.701], [-1.756, 14.89, 14.645], [-4.876, 14.902, 14.645], [2.176, 11.837, 14.705], [2.304, 17.239, 15.07], [-0.357, 17.676, 14.884], [-3.218, 17.817, 14.883], [4.015, 14.272, 14.983], [1.455, 19.833, 14.952], [-1.628, 19.964, 14.994], [-4.853, 20.044, 14.956], [2.392, 10.314, 17.22], [1.047, 13.049, 17.175], [-1.904, 13.235, 17.162], [-4.756, 13.339, 17.154], [2.588, 15.409, 17.229], [-0.259, 15.661, 17.059], [-3.237, 15.849, 17.047], [-6.092, 16.0, 17.2], [4.066, 17.87, 17.312], [1.161, 18.152, 17.291], [-1.692, 18.243, 17.289], [-4.544, 18.463, 17.282], [-0.486, 10.596, 17.27], [-3.409, 10.768, 17.238], [-3.07, 20.9, 17.234], [0.802, 9.534, 19.601], [-0.528, 12.195, 19.601], [-3.411, 12.416, 19.601], [-6.293, 12.638, 19.601], [1.023, 14.633, 19.601], [-1.859, 14.855, 19.601], [-4.741, 15.077, 19.601], [2.354, 11.973, 19.601], [2.575, 17.072, 19.601], [-0.307, 17.294, 19.601], [-3.189, 17.516, 19.601], [3.906, 14.412, 19.601], [1.245, 19.732, 19.601], [-1.637, 19.954, 19.601], [-4.519, 20.176, 19.601], [2.28, 10.273, 21.914], [0.95, 12.934, 21.914], [-1.932, 13.155, 21.914], [-4.815, 13.377, 21.914], [2.502, 15.372, 21.914], [-0.381, 15.594, 21.914], [-3.263, 15.816, 21.914], [-6.145, 16.038, 21.914], [4.053, 17.811, 21.914], [1.171, 18.033, 21.914], [-1.711, 18.254, 21.914], [-4.593, 18.476, 21.914], [-0.602, 10.495, 21.914], [-3.484, 10.717, 21.914], [-3.041, 20.915, 21.914]]}, "structure_relaxed_by_DFT": {"cell_angstrom": [[3.326, 9.977, 0.0], [-9.977, 3.326, 0.0], [0.0, 0.0, 27.414]], "elements": ["Zr", "Zr", "Zr", "Zr", "Zr", "Zr", "Zr", "Zr", "Zr", "Zr", "C", "C", "C", "C", "C", "C", "C", "C", "C", "C", "Zr", "Zr", "Zr", "Zr", "Zr", "Zr", "Zr", "Zr", "Zr", "Zr", "C", "C", "C", "C", "C", "C", "C", "C", "C", "C", "Zr", "Zr", "Zr", "Zr", "Zr", "Zr", "Zr", "Zr", "Zr", "Zr", "C", "C", "C", "C", "C", "C", "C", "C", "C", "C", "Zr", "Zr", "Zr", "Zr", "Zr", "Zr", "Zr", "Zr", "Zr", "Zr", "C", "C", "C", "C", "C", "C", "C", "C", "C", "C", "Ti", "Ti", "Ti", "Ti", "Ti", "Ti", "Ti", "Ti", "Ti", "Ti", "Ti", "Ti", "Ti", "Ti", "Ti", "Ti", "Ti", "Ti", "Ti", "Ti", "Ti", "Ti", "Ti", "Ti", "Ti", "Ti", "Ti", "Ti", "Ti", "Ti", "Ti", "Ti", "Ti", "Ti", "Ti", "Ti", "Ti", "Ti", "Ti", "Ti", "Ti", "Ti", "Ti", "Ti", "Ti", "Ti", "Ti", "Ti", "Ti", "Ti", "Ti", "Ti", "Ti", "Ti", "Ti", "Ti", "Ti", "Ti", "Ti", "Ti"], "positions_angstrom": [[-4.988, 4.988, 5.564], [-4.988, 8.314, 5.564], [-4.988, 11.639, 5.564], [-1.663, 4.988, 5.564], [-1.663, 8.314, 5.564], [-4.988, 1.663, 5.564], [-8.314, 4.988, 5.564], [1.663, 4.988, 5.564], [1.663, 8.314, 5.564], [-1.663, 1.663, 5.564], [-6.651, 3.324, 5.5], [-6.651, 6.65, 5.5], [-6.651, 9.976, 5.5], [-3.325, 3.324, 5.5], [-3.325, 6.65, 5.5], [-3.325, 9.976, 5.5], [-6.651, 13.301, 5.5], [0.0, 3.324, 5.5], [0.0, 6.65, 5.5], [0.0, 9.976, 5.5], [-6.651, 3.326, 7.834], [-6.651, 6.651, 7.834], [-6.651, 9.977, 7.834], [-3.326, 3.326, 7.834], [-3.326, 6.651, 7.834], [-3.326, 9.977, 7.834], [0.0, 0.0, 7.834], [0.0, 3.326, 7.834], [0.0, 6.651, 7.834], [0.0, 9.977, 7.834], [-4.988, 4.988, 7.834], [-4.988, 8.314, 7.834], [-4.988, 11.639, 7.834], [-1.663, 4.988, 7.834], [-1.663, 8.314, 7.834], [-4.988, 1.663, 7.834], [-8.314, 4.988, 7.834], [1.663, 4.988, 7.834], [1.663, 8.314, 7.834], [-1.663, 1.663, 7.834], [-4.984, 4.984, 10.145], [-4.987, 8.314, 10.107], [-4.989, 11.638, 10.09], [-1.649, 4.993, 10.163], [-1.659, 8.31, 10.121], [-4.995, 1.653, 10.095], [-8.314, 5.001, 10.143], [1.671, 4.998, 10.104], [1.655, 8.311, 10.129], [-1.669, 1.661, 10.155], [-6.652, 3.303, 10.177], [-6.648, 6.678, 10.198], [-6.641, 9.979, 10.235], [-3.335, 3.313, 10.167], [-3.315, 6.673, 10.211], [-3.332, 9.975, 10.235], [-0.008, -0.021, 10.191], [0.01, 3.339, 10.172], [0.025, 6.659, 10.252], [-0.024, 9.97, 10.24], [-6.66, 3.37, 12.386], [-6.648, 6.59, 12.429], [-6.61, 10.014, 12.513], [-3.313, 3.331, 12.389], [-3.325, 6.549, 12.441], [-3.351, 9.95, 12.513], [-6.654, 13.386, 12.413], [-0.004, 3.312, 12.403], [0.001, 6.614, 12.535], [0.0, 10.018, 12.5], [-5.012, 4.971, 12.53], [-5.015, 8.37, 13.194], [-4.944, 11.571, 13.218], [-1.665, 4.973, 12.586], [-1.767, 8.273, 13.249], [-5.033, 1.555, 13.19], [-8.287, 4.99, 12.528], [1.732, 5.087, 13.196], [1.767, 8.332, 13.17], [-1.656, 1.666, 12.589], [0.98, 9.334, 15.006], [-0.524, 12.199, 14.947], [-3.363, 12.241, 14.832], [-6.27, 12.336, 14.874], [1.242, 14.634, 14.73], [-1.756, 14.832, 14.667], [-4.871, 14.913, 14.672], [2.22, 11.85, 14.743], [2.329, 17.225, 15.118], [-0.333, 17.717, 14.887], [-3.206, 17.83, 14.86], [4.006, 14.332, 14.992], [1.461, 19.828, 14.92], [-1.638, 19.979, 14.976], [-4.821, 20.059, 14.926], [2.39, 10.331, 17.2], [1.07, 13.021, 17.147], [-1.884, 13.23, 17.134], [-4.726, 13.347, 17.121], [2.588, 15.381, 17.214], [-0.229, 15.668, 17.021], [-3.213, 15.864, 17.01], [-6.066, 15.995, 17.17], [4.109, 17.857, 17.259], [1.145, 18.166, 17.272], [-1.679, 18.249, 17.264], [-4.5, 18.48, 17.256], [-0.473, 10.535, 17.221], [-3.376, 10.787, 17.19], [-3.052, 20.924, 17.187], [0.792, 9.531, 19.556], [-0.538, 12.191, 19.556], [-3.42, 12.413, 19.556], [-6.303, 12.634, 19.556], [1.014, 14.63, 19.556], [-1.869, 14.852, 19.556], [-4.751, 15.073, 19.556], [2.344, 11.969, 19.556], [2.565, 17.068, 19.556], [-0.317, 17.29, 19.556], [-3.199, 17.512, 19.556], [3.896, 14.408, 19.556], [1.235, 19.729, 19.556], [-1.647, 19.951, 19.556], [-4.529, 20.172, 19.556], [2.27, 10.27, 21.869], [0.94, 12.93, 21.869], [-1.942, 13.152, 21.869], [-4.825, 13.374, 21.869], [2.492, 15.369, 21.869], [-0.39, 15.59, 21.869], [-3.273, 15.812, 21.869], [-6.155, 16.034, 21.869], [4.044, 17.808, 21.869], [1.161, 18.029, 21.869], [-1.721, 18.251, 21.869], [-4.603, 18.473, 21.869], [-0.612, 10.491, 21.869], [-3.494, 10.713, 21.869], [-3.051, 20.911, 21.869]]}, "notes_on_the_results": {"warnings": ["The ceramic's top, from which the height is taken, is at its highest C, and 0.75 Å above the bare face's. Of the atoms in its outer 1 Å, 6 of 10 C have risen by 0.67 to 0.75 Å. The rest have kept their heights within 0.1 Å.", "By PET-MAD's energies of known phases, these two would react, by 0.06 eV an atom. This is their contact before any new phase has grown."]}, "run_times": ["search of a film's placings with PET-MAD (140 atoms): 113 s on 16 vCPUs (AMD EPYC).", "r²SCAN+rVV10 relaxation of a slab, 5 runs (60 to 140 atoms): 56 to 929 s each on 16 vCPUs (Intel Xeon)."]}